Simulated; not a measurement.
{"formula": "YFe3Ge2", "space_group": "P6_3/mmc", "property": "magnetic ground state among collinear orders", "method": {"name": "r²SCAN", "program": "dft", "known_error": "On metals of V to Ni other than oxides and halides in our tests, it told rightly whether a magnet has a net moment or is an antiferromagnet in 82 of 96, made strong magnets' net moments 14% too large on average, and gave moments to 13 of 22 that have no magnetic order. Its competing phases and elements may have used any of our builds. Put on one zero, their energies agreed within 0.13 meV per atom in nine of ten, but about one magnetic run in fifty ended in another state."}, "notes": ["The moments are spins alone, and a site's is that within a sphere whose radius is about 0.4 of its atom's shortest bond.", "A label such as Fe1 counts that element's sites, in the structure's order.", "r²SCAN puts the magnetic metals Cr, Fe and Co too low in energy beside many of their compounds, so one that has been made can seem unstable, most of all where that element is among its competing phases.", "Plain r²SCAN's moments in the antiferromagnetic metals that we tested were about right where the measured ones are large, but 1 to 2 μB too high where those are about 2 μB or less. Plain r²SCAN also gives moments, small or large, to many metals that have no magnetic order."], "caution": "Some of these results are doubtful; see the notes after them.", "values": {"magnetic_order": "antiferromagnetic", "kind_of_order_is_decided_in_this_method": false, "net_moment_μB_per_formula_unit": 0.0, "site_moments_μB": {"Fe1": [2.8, -2.8], "Fe2": [2.33, -2.33], "Ge": [0.05, -0.05]}, "list_of_orders": [{"order": "the ground state's order (spins opposed in none of the Fe1–Fe2 pairs at 2.50 Å, all of the Fe2–Fe2 pairs at 4.95 Å and all of the Fe1–Fe2 pairs at 6.32 Å)", "energy_meV_per_magnetic_atom": -1.1}, {"order": "parallel spins", "energy_meV_per_magnetic_atom": 0}, {"order": "spins opposed in 1/3 of the Fe1–Fe2 pairs at 2.50 Å, none of the Fe2–Fe2 pairs at 4.95 Å and 1/3 of the Fe1–Fe2 pairs at 6.32 Å", "energy_meV_per_magnetic_atom": 39}, {"order": "spins opposed in all of the Fe1–Fe2 pairs at 2.50 Å, none of the Fe2–Fe2 pairs at 4.95 Å and all of the Fe1–Fe2 pairs at 6.32 Å", "energy_meV_per_magnetic_atom": 371}]}, "structure": {"cell": {"a": 4.027, "c": 13.624}, "sites": [["Y", "2b", 0, 0, 0.25], ["Fe", "2a", 0, 0, 0], ["Fe", "4f", "1/3", "2/3", 0.0684], ["Ge", "4f", "1/3", "2/3", 0.6136]], "relaxed_in": "r²SCAN", "starting_structure": "a calculated one from the Open Quantum Materials Database"}, "ground_state": {"method": "r²SCAN", "program": "dft", "energy_above_hull_meV_per_atom": 17}, "notes_on_the_results": {"notes": ["By their coarse meshes of k-points, the list's energies can be several meV off.", "The magnetic order is undecided, since the lowest states are too close to rank with confidence. One of them has a net moment of 6.8 μB per formula unit, and the values are for another. Spins are parallel out to 4.74 Å, and opposed in all of the Fe2–Fe2 pairs at 4.95 Å and in none at 5.01 Å. The spins form (001) layers 0.9 to 4.9 Å apart, three up and three down.", "This is the lowest state found from 26 collinear starts. The list's distances and energies, per Fe, are from rougher runs with fewer k-points, on the structure relaxed from parallel spins. With the full k-points, and relaxed only where that promised a gain, this state lies 2.2 meV per Fe below parallel spins. Relaxing this order promised next to no gain, so its structure is the one to which the parallel start relaxed. The list leaves out further states, from +62 up."]}}